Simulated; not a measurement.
{"formula": "SrBiIn2O6", "space_group": "R3", "property": "refractive index and optical absorption", "method": {"name": "r²SCAN by independent particles, moved to HSE06's gap, without excitons, local fields, phonons or spin–orbit coupling", "program": "dft", "known_error": "We have no test on magnets, and in our tests on 54 other crystals with direct gaps over 1.2 eV, it missed the refractive index measured below the gap by 3% on average."}, "notes": ["The onsets share the error of HSE06's gap. We have no test on such magnets, and in our tests on 44 magnetic insulators of 3d metals HSE06 missed the measured gap by 0.7 eV on average.", "The remaining notes are on the crystal's structure and ground state.", "The gap of an oxide of Zn, Cd, In or tetravalent Sn in r²SCAN is often half the real one.", "r²SCAN can choose the wrong magnetic order, or give one to a crystal that really has none."], "caution": "Some of these results are doubtful; see the notes after them.", "structure": {"cell": {"a": 5.788, "c": 14.761}, "sites": [["Sr", "3a", 0, 0, 0], ["Bi", "3a", 0, 0, 0.4784], ["In", "3a", 0, 0, 0.2648], ["In", "3a", 0, 0, 0.7698], ["O", "9b", 0.014, 0.382, 0.5294], ["O", "9b", 0.0331, 0.605, 0.0382]], "relaxed_in": "r²SCAN", "starting_structure": "a calculated one from the Alexandria database"}, "values": {"refractive_index_at_long_wavelengths": 2.36, "electronic_permittivity": 5.58, "refractive_index_at_589_nm": 2.37, "refractive_index_at_589_nm_by_polarisation": {"across c": 2.44, "along c": 2.23}, "birefringence_at_long_wavelengths": 0.194, "birefringence_at_589_nm": 0.297, "abbe_number": null, "onset_of_direct_absorption_at_1_per_μm_eV": 1.31, "onset_above_band_gap_eV": 0.36, "onset_of_direct_absorption_at_10_per_μm_eV": 1.33, "direct_absorption_at_589_nm_per_μm": 0.27, "efficiency_of_an_ideal_solar_cell_0.5_μm_thick_by_direct_absorption_percent": 15.8}, "ground_state": {"method": "r²SCAN", "program": "dft", "energy_above_hull_meV_per_atom": 75, "magnetic_order": "antiferromagnetic"}, "notes_on_the_results": {"notes": ["Every transition is moved up by 0.70 eV, which makes the least direct gap 1.31 eV, as in HSE06. The band gap in HSE06 is 0.95 eV, and without phonons nothing is absorbed between the two.", "The transition across r²SCAN's least direct gap is weak: its Kane energy 2|p|²/m is 0.32 eV, as a mean over polarisations (0.36 across c and 0.24 along c). No transition at that point up to 3.0 eV higher has a mean Kane energy of 1 eV. But absorption is strong just above that gap, so the transition across the least direct gap doesn't describe the edge.", "The polarisations' onsets lie close together: their spread, from where one reaches 1 per μm to where all do, is 0.01 eV.", "Up to 8 eV, the mean ε₂, smoothed by 0.1 eV, has peaks of 6.0 at 1.4 eV, 3.4 at 2.9 eV, 2.8 at 4.8 eV and 3.5 at 6.3 eV.", "Light of 589 nm lies above the direct gap, so the index there is the real part of a complex one, which we haven't tested and which can change fast with the wavelength. The mean index rises by 0.3476 from 656 to 486 nm, for an Abbe number of 4.0, which doesn't count, since the crystal absorbs at or near those wavelengths.", "Sunlight (AM1.5G) offers 50.8 mA/cm² above the band gap of 0.95 eV, of which a film 500 nm thick on a mirror, with no reflection at its front, absorbs 26.6 by direct transitions. With only the radiative loss of a perfect absorber with that gap, a film's efficiency would be 15.8%. With so indirect a gap a real film also absorbs with a phonon's help, as silicon does, and could be far more efficient. That is as uncertain as the absorption near the edge.", "The shift exceeds the gap that it corrects, so the strength of the absorption near the edge is uncertain. Where that absorption is strong, the index is uncertain too, even at long wavelengths. In a magnet one shift for all transitions is crude, and those within an ion's own shell, which colour many such crystals, are missing. If p, d or f levels of Bi form a band edge, spin–orbit coupling mixes them, which can brighten a weak or forbidden transition, though not one that parity forbids.", "The order of its spins splits polarisations that the given structure makes alike, so the spread of the onsets is unsure, and the birefringence may owe something to that order.", "The remaining notes are on the crystal's structure and ground state.", "By the formula's charges, its Bi has a partly filled s shell, so in the real crystal those ions may split into two valences, and have no moments. In our tests the lowest forms of BaBiO₃, SrBiO₃ and BiO₂ had two Bi sites and no moments."]}, "run_times": {"this_property": ["HSE06 single point with band energies (20 atoms, 24 k-points, bands at 7 k-points, spin-polarised): 88 s on 16 vCPUs (AMD EPYC).", "r²SCAN single point with independent-particle optics (20 atoms, 392 k-points, 98-point k-mesh for the optics, 158 bands, k·p interpolation between the k-points, spin-polarised): 3.0 min on 16 vCPUs (AMD EPYC).", "r²SCAN single point with independent-particle optics (20 atoms, 392 k-points, 1 k-point for the optics, 37 empty bands, spin-polarised): 4.9 min on 16 vCPUs (AMD EPYC).", "Together these used 2.5 vCPU-hours."]}}